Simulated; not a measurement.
{"formula": "YNi2In5", "space_group": "Immm", "property": "plasma frequency and Fermi velocity", "method": {"name": "r²SCAN", "program": "The DFT code and BoltzTraP2 26.3.1", "known_error": "In our tests on 28 metals, its plasma frequencies missed the measured ones by 13% in the median and were mostly too high, most of all in the magnets Fe and FeSn, at 1.7 and 2.6 times the measured."}, "notes": ["BoltzTraP2 interpolated the bands from 560 irreducible k-points. The sums over the Fermi surface are at 300 K, without spin–orbit coupling. The plasma frequency is Drude's, unscreened. All electrons are taken to have one mean free path λ, which isn't calculated. Correlations that make electrons heavier are left out."], "values": {"plasma_frequency_eV": 4.55, "rms_fermi_velocity_1e5_m_per_s": 6.97, "resistivity_times_mean_free_path_1e-16_ohm_m2": 17.5, "lowest_plasma_frequency_eV": 4.09, "highest_plasma_frequency_eV": 4.88, "resistivity_times_mean_free_path_along_best_axis_1e-16_ohm_m2": 15.9, "resistivity_times_mean_free_path_along_worst_axis_1e-16_ohm_m2": 20.3}, "structure": {"cell": {"a": 4.195, "b": 7.743, "c": 10.204}, "sites": [["Y", "2a", 0, 0, 0], ["Ni", "4j", 0.5, 0, 0.2506], ["In", "2d", 0.5, 0, 0.5], ["In", "8l", 0, 0.1969, 0.3447]], "relaxed_in": "r²SCAN", "starting_structure": "a calculated one from the Alexandria database"}, "ground_state": {"method": "r²SCAN", "program": "dft", "energy_above_hull_meV_per_atom": 103, "magnetic_order": "none"}, "notes_on_the_results": {"notes": ["The plasma frequency is 4.88 eV along a, 4.63 along c and 4.09 along b, with a root mean square of 4.55. On their own k-mesh, these sums have 0.34 states per eV and atom at the Fermi level.", "The resistivity times λ is 15.9 × 10⁻¹⁶ Ω m² along a, 16.8 along c and 20.3 along b, with a harmonic mean of 17.5."]}, "run_times": {"this_property": ["r²SCAN single point with band energies (8 atoms, 288 k-points, bands at 98 k-points): 25 s on 4 vCPUs (Intel Xeon).", "r²SCAN single point with band energies, 4 runs (8 atoms, 288 k-points): from 10 s (bands at 320 k-points) to 15 s (bands at 244 k-points) on 16 vCPUs, summing to 46 s.", "BoltzTraP2, band interpolation and Boltzmann transport, 3 runs (8 atoms, 5 bands): from 7 s (98 irreducible k-points) to 7 s (560 irreducible k-points) on 4 vCPUs (AMD EPYC), summing to 21 s.", "Together these used 15 vCPU-minutes."]}}